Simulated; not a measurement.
{"formula": "Gd2BiO2", "space_group": "I4/mmm", "property": "dilute substitutional solute", "of": {"solute": "Ca"}, "method": {"name": "r²SCAN supercell, relaxed in a fixed cell and corrected for its strain", "program": "dft", "known_error": "In pure non-magnetic metals, plain r²SCAN missed 22 measured heats of solution by 0.13 eV on average and up to 0.5, 32 changes of volume by 0.6 Å³ and up to 3.8, with transition metals' the worst, and 18 bindings with a vacancy by 0.07 eV and up to 0.2, and all three heats at saturation were 0.3 to 0.7 eV too high; no compound was checked; no magnet was checked in this functional."}, "notes": ["One atom of Ca took the place of one of Gd or Bi or O in an antiferromagnetic supercell of 60 atoms that repeats every 11.1 Å, and the atoms were relaxed in the fixed cell. Each of three unlike sites was calculated.", "The values leave out spin–orbit coupling.", "The remaining notes are on the crystal's structure and ground state.", "Without a U, r²SCAN can turn an insulating oxide or halide with moments into a metal.", "r²SCAN can choose the wrong magnetic order in a metal."], "structure": {"cell": {"a": 3.908, "c": 13.643}, "sites": [["Gd", "4e", 0, 0, 0.3335], ["Bi", "2a", 0, 0, 0], ["O", "4d", 0, 0.5, 0.25]], "relaxed_in": "r²SCAN", "starting_structure": "a calculated one from the Materials Project"}, "values": {"replaces": "Gd", "heat_of_solution_from_its_element_eV": -1.88, "chemical_potential_of_the_replaced_atom_for_that_heat_from_its_element_eV": -2.88, "heat_of_solution_at_saturation_eV": 0.27, "change_of_volume_Å3_per_solute_atom": 4.5}, "ground_state": {"method": "r²SCAN", "program": "dft", "energy_above_hull_meV_per_atom": 0, "magnetic_order": "antiferromagnetic"}, "notes_on_the_results": {"notes": ["Its heat of solution on Gd is −1.88 eV, counted from fcc Ca (space group Fm-3m), so dissolving it gives off heat. That is for the growth of the host that favours the solute most, with a chemical potential, counted from the element at 0 K, of −2.88 eV for Gd, in equilibrium with elemental Bi and solid Gd₂O₃ from the Materials Project. The heat would be −0.15 eV on Bi and 3.03 eV on O, in the growth that favours each. So those differences needn't be site preferences. The Ca prefers the site of Gd to that of Bi by 3.13 eV where the host is grown poorest in Gd, and the site of Bi to that of Gd by 0.36 eV where it is poorest in Bi or O. At saturation the heat on Gd is 0.27 eV, with chemical potentials, counted from the elements at 0 K, of −1.90 eV for Ca and −2.62 eV for Gd, in equilibrium with elemental Bi and solid CaO from the Materials Project. The higher the heat at saturation, the less dissolves.", "With the Ca on Gd, relaxing moves the nearest atoms: 4 O by 0.05 Å outwards. The Ca ends 0.03 Å off the site, and as nearest neighbours has 4 O at 2.30 Å. By the cell's stress and the host's bulk modulus, each atom of Ca would swell the crystal by 4.5 Å³, or 22% of a mean atom's volume. The Ca itself has next to no moment. The cell has a net moment of 7.01 μB.", "On Bi the Ca would change the volume by +9.6 Å³, and has 4 Bi at 3.39 Å, 8 Gd at 3.70 to 3.73 Å and 8 O at 4.00 Å. On O it would change the volume by −2.5 Å³, and has 4 O at 2.40 to 2.43 Å and 4 Gd at 2.96 Å.", "No site between the atoms was calculated. Each cell was relaxed again after the Ca had been pushed 0.3 Å off its place, so that no symmetry could hold it. That gained no more than 0.02 eV. A lower form may still have been missed. Zero-point motion and the entropy of vibrations are left out."]}, "run_times": {"this_property": ["Choice of a supercell: 3 s on 16 vCPUs (AMD EPYC).", "r²SCAN single point (10 atoms, 864 k-points, spin-polarised): 2.2 min on 16 vCPUs (AMD EPYC).", "r²SCAN single point, 6 runs (spin-polarised): from 1.7 min (10 atoms, 864 k-points) to 11 min (60 atoms, 144 k-points) on 16 vCPUs, summing to 38 min.", "r²SCAN relaxation in a fixed cell, 9 runs (60 atoms, 16 k-points, spin-polarised): from 85 s (4 steps) to 5.2 min (10 steps) on 16 vCPUs (AMD EPYC), summing to 28 min.", "Together these used 18 vCPU-hours.", "Its runs, timed or not, include those on the perfect crystal, but not any shared ones behind its elements' energies and its competing phases."]}}